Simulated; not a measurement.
{"formula": "FeRu2Ir6", "space_group": "C2/m", "property": "relaxed structure and formation energy", "method": {"name": "r²SCAN", "program": "dft", "known_error": "On magnetic metals in our tests, it missed measured formation enthalpies by 0.08 eV per atom and volumes by 2% on average. Its competing phases and elements may have used any of our builds. Put on one zero, their energies agreed within 0.13 meV per atom in nine of ten, but about one magnetic run in fifty ended in another state."}, "notes": ["A learned potential took the relaxation's first steps, and DFT finished it. No distortion of lower symmetry was looked for, except any that an order of spins or orbitals brings, so the crystal may be unstable against one.", "The values with spin–orbit coupling rest on a further run, with no atom moved and the spins started along c. All the others leave it out.", "The hull is built from a list of measured and predicted phases of these elements, in the same method. Most of those were relaxed by a learned potential and then loosely by DFT, which in a few left the potential's cell as it was.", "In our tests the cohesive energies of 22 transition metals missed by 0.4 eV per atom on average, and a compound carries its elements' errors in proportion.", "The states at the Fermi level are averaged over about 0.1 eV.", "A label such as Ir1 counts that element's sites, in the structure's order.", "The formation energy is relative to ferromagnetic bcc Fe, hcp Ru and fcc Ir.", "Our list of phases has no other structure of this formula, so none was compared.", "r²SCAN puts the magnetic metals Cr, Fe and Co too low in energy beside many of their compounds, so one that has been made can seem unstable, most of all where that element is among its competing phases. In our tests, the formation energies of CoSb, Co₂P, Zr₂Co, HfCo₂, FeGe, FeSi and Cr₃Si lay about 0.1 to 0.2 eV per atom above measured ones, but those of Pt's alloys with Cr or Fe (CrPt₃, FePt, FePt₃ and Fe₃Pt) lay about as far below.", "r²SCAN can give a metal moments that are too large, or that the real one lacks, and can choose the wrong order."], "values": {"formation_energy_eV_per_atom": -0.027, "energy_above_hull_meV_per_atom": 51, "cohesive_energy_eV_per_atom": 6.69, "band_gap_eV": 0.0, "states_at_fermi_level_per_eV_per_atom": 0.89, "unenhanced_sommerfeld_coefficient_mJ_per_K2_per_mol_of_atoms": 2.09, "density_g_per_cm3": 18.78, "volume_Å3_per_atom": 13.86, "magnetic_order": "antiferromagnetic", "kind_of_order_is_decided_in_this_method": true, "net_moment_μB_per_formula_unit": 0.0, "formation_energy_with_spin_orbit_eV_per_atom": -0.034, "band_gap_with_spin_orbit_eV": 0.0, "states_at_fermi_level_with_spin_orbit_per_eV_per_atom": 0.92, "dimensions_of_bonding": 3, "is_polar": false, "nearest_neighbours_Å": {"Ir–Ir": 2.63, "Fe–Ir": 2.67, "Ru–Ir": 2.67}, "neighbours": {"Fe": "8 Ir (2 at 2.67 and 6 at 2.69 Å) and 4 Ru at 2.71 Å [cuboctahedron]", "Ru": "9 Ir at 2.67 to 2.71 Å, 1 Ru at 2.67 Å and 2 Fe at 2.71 Å [cuboctahedron]", "Ir1": "7 Ir at 2.63 to 2.75 Å, 4 Ru (2 at 2.67 and 2 at 2.68 Å) and 1 Fe at 2.69 Å [cuboctahedron]", "Ir2": "3 Ru (2 at 2.67 and 1 at 2.70 Å), 1 Fe at 2.67 Å and 8 Ir at 2.68 to 2.74 Å [cuboctahedron]", "Ir3": "2 Fe at 2.69 Å, 8 Ir (4 at 2.70, 3 at 2.71 and 1 at 2.75 Å) and 2 Ru at 2.70 and 2.71 Å [cuboctahedron]"}, "shortest_distances_of_other_pairs_Å": {"Fe–Fe": 3.82}, "lowest_mixture_of_other_formulas": [{"formula": "RuIr5", "space_group": "Cmmm", "share_of_atoms": 0.5, "formation_energy_eV_per_atom": -0.038, "structure_is_from": "Alexandria"}, {"formula": "RuIr", "space_group": "Pmma", "share_of_atoms": 0.278, "formation_energy_eV_per_atom": -0.052, "structure_is_from": "our own calculations"}, {"formula": "FeIr", "space_group": "Pm-3m", "share_of_atoms": 0.222, "formation_energy_eV_per_atom": -0.2, "structure_is_by_analogy": true}], "energy_above_that_mixture_meV_per_atom": 51}, "structure": {"cell": {"a": 11.427, "b": 3.815, "c": 6.03, "beta": 108.34}, "sites": [["Fe", "2a", 0, 0, 0], ["Ru", "4i", 0.4432, 0, 0.6629], ["Ir", "4i", 0.1081, 0, 0.6636], ["Ir", "4i", 0.2192, 0, 0.3325], ["Ir", "4i", 0.3345, 0, 0.0024]], "relaxed_in": "r²SCAN", "before_relaxation": {"source": "a calculated one from the Alexandria database", "space_group": "C2/m", "cell": {"a": 11.508, "b": 3.838, "c": 6.064, "beta": 108.42}, "sites": [["Fe", "2a", 0, 0, 0], ["Ru", "4i", 0.4444, 0, 0.6672], ["Ir", "4i", 0.1082, 0, 0.665], ["Ir", "4i", 0.2193, 0, 0.3333], ["Ir", "4i", 0.3359, 0, 0.0013]]}}, "run_times": {"relaxation_and_ground_state": ["The learned potential PET-OMat, first guess at the structure, which DFT may not use (9 atoms): 11 s on 4 vCPUs (AMD EPYC).", "r²SCAN single point, 2 runs (9 atoms): 12 s (72 k-points, spin-polarised) and 12 s (270 k-points, light settings) on 4 vCPUs (AMD EPYC).", "r²SCAN single point, 11 runs (spin-polarised): from 6 s (9 atoms, 270 k-points, light settings) to 44 s (18 atoms, 432 k-points) on 16 vCPUs (AMD EPYC), summing to 3.1 min.", "r²SCAN relaxation, 4 runs (spin-polarised): from 25 s (9 atoms, 360 k-points, 6 steps) to 67 s (18 atoms, 432 k-points, 4 steps) on 16 vCPUs (AMD EPYC), summing to 2.5 min.", "r²SCAN single point with band energies (18 atoms, 432 k-points, bands at 253 k-points, spin-polarised): 1.8 min on 16 vCPUs (AMD EPYC).", "r²SCAN single point with density of states (18 atoms, 108 k-points, 864-point k-mesh for the density of states, spin-polarised): 52 s on 16 vCPUs (AMD EPYC).", "r²SCAN+SOC single point with density of states (18 atoms, 108 k-points, 864-point k-mesh for the density of states): 3.2 min on 16 vCPUs (AMD EPYC).", "Together these used 3.1 vCPU-hours."]}}